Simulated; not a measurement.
{"formula": "Rh2CuSb", "space_group": "Fm-3m", "property": "a calculation that gave no result", "of": {"calculation": "magnetocrystalline anisotropy", "settings": {"functional": "r2SCAN", "self-consistent": false}}, "method": {"name": "magnetocrystalline anisotropy, for the crystal as relaxed in r²SCAN", "program": "dft"}, "caution": "The crystal's structure or ground state is in some doubt; see the notes after the results.", "structure": {"cell": {"a": 6.164}, "sites": [["Rh", "8c", 0.25, 0.25, 0.25], ["Cu", "4a", 0, 0, 0], ["Sb", "4b", 0.5, 0.5, 0.5]], "relaxed_in": "r²SCAN", "starting_structure": "a calculated one from the Materials Project"}, "ground_state": {"method": "r²SCAN", "program": "dft", "energy_above_hull_meV_per_atom": 22, "magnetic_order": "ferromagnetic", "kind_of_order_is_decided_in_this_method": false}, "notes_on_the_results": {"notes": ["No orbital moments are given, since in r²SCAN the moments shrink to 0.09 μB or less, from 0.11 in the ground state. By its cubic symmetry the crystal has no anisotropy of second order.", "The remaining notes are on the crystal's structure and ground state.", "The crystal lies 22 meV per atom above another structure of this formula, one from OQMD in space group I4/mmm.", "The magnetic order is undecided, since the lowest states are too close to rank with confidence. DFT often gives a metal weak moments that the real one lacks, so this one's may not be real."]}, "run_times": {"this_calculation": ["r²SCAN single point with force-theorem magnetic anisotropy (4 atoms, 9×9×9 k-mesh, spin-polarised): 35 s on 4 vCPUs (Intel Xeon)."]}}